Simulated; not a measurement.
{"material": "Pbcn W₂C(010) on P6/mmm NbAu₂(10-10)", "family": "joints between two conductors", "design": {"substrate": "NbAu2", "film": "W2C", "fit": 1}, "method": "One abrupt interface between two stoichiometric slabs in vacuum, at 0 K, with the film strained to the substrate. Indices are on the axes of each space group's standard setting. Each crystal was relaxed beforehand in r²SCAN+rVV10 in VASP. The learned potential PET-MAD ranked its faces and endings, and with D3 chose the arrangement, and but for magnetic metals and some other magnets set the film's thinning and inner displacements and each slab's far face, which DFT holds as they are. r²SCAN+rVV10 in our DFT code (PAW, 480 eV, dipole correction) relaxed up to 6 Å on each side of the interface, and the same atoms of each slab alone, for up to three pairs of endings. The values are those of the pair with the highest work of separation less the cost of its two cuts, which is the potential's less what the bare slabs gain in DFT.", "check_against_measurements": {"summary": "The works were compared with published values for 30 pairs. The 6 pairs of solid elements, whose values rest on estimated surface energies, were 0.27 J/m² off (root mean square), but the 24 of a metal on a carbide, nitride or boride, mostly measured as liquid drops and then raised by 28% (the median by which the solid metals' calculated surface energies exceed their liquids' measured surface tensions), were 1.3 J/m² too high on average, and their differences hardly beat predicting none (1.15 against 1.26 J/m²). The work functions of 41 faces, nearly all of elements, were 0.31 eV off, and 0.11 eV too low on average. Works between other compounds, and the distance, are unchecked. About a fifth of the library was added after this comparison: most of its magnets, ordered alloys and semimetals, every crystal of over 24 atoms, and those with Pr, Nd or a noble gas.", "properties": {"work of separation": {"bar": "missed, with an error in a change of 1.18 J/m², against a bar of 0.45 and 1.44 for predicting no change", "least_change_taken_as_resolved": "1.45 J/m²"}, "contact potential": {"bar": "missed, with an error in a change of 0.41 eV, against a bar of 0.30 and 0.82 for predicting no change", "least_change_taken_as_resolved": "0.45 eV"}}}, "warnings": ["Nothing tests how far the two crystals would react in time, or whether this interface could be grown. Other faces, endings or oxygen contents can give very different values."], "caution": "Some of these results are doubtful; see the notes after them.", "substrate": {"formula": "NbAu2", "space_group": "P6/mmm", "lattice_lengths_A": [4.65, 4.65, 2.733], "face": "(10-10)", "cells_in_the_ending": 1, "outer_planes_before_relaxing": "Nb, Au at 1.3 Å, Au at 2.7 Å", "on_the_relaxed_bare_face": "each element's outermost atom lies at a depth of 0.0 Å for Au and 0.3 Å for Nb", "bare_work_function_eV": 4.5}, "film": {"formula": "W2C", "space_group": "Pbcn", "lattice_lengths_A": [4.705, 6.063, 5.194], "face": "(010)", "cells_in_the_ending": 1, "outer_planes_before_relaxing": "W₂C, W₂C at 1.5 Å", "on_the_relaxed_bare_face": "each element's outermost atom lies at a depth of 0.0 Å for C and 0.3 Å for W", "note": "The lattice lengths are the unstrained crystal's, and the bare levels the strained film's.", "bare_work_function_eV": 4.37}, "fit": "2 cells of W₂C(010) on 4 of NbAu₂(10-10), with [001] along [1-213], in 50.8 Å² and 84 atoms; the film is strained by +4.0% and +0.0% in the plane and −1.9% along its normal", "values": {"work_of_separation_J_per_m2": 5.5, "shortest_distance_across_A": 2.1, "contact_potential_eV": -0.13}, "standard_errors": {}, "definitions": {"work_of_separation_J_per_m2": "The energy to part the interface into two relaxed slabs, with the film still strained.", "shortest_distance_across_A": "The shortest distance between an atom of the substrate and one of the film.", "contact_potential_eV": "The film's work function less the substrate's, on the bare faces that join."}, "search": ["the learned potential PET-MAD, with D3's dispersion, relaxed 48 placings of 6 pairs of endings, and has a work of separation of 5.97 J/m² for this one", "NbAu₂ ends, before relaxing and in one cell of its face, in Nb, Au at 1.3 Å, Au at 2.7 Å", "W₂C ends, before relaxing and in one cell of its face, in W₂C, W₂C at 1.5 Å"], "other_endings": ["in the same DFT with W₂C ending in W₂C, W₂C at 1.6 Å, which ranks 0.64 J/m² behind: contact potential +0.22 eV and work of separation 4.93 J/m², with a bare work function of 4.72 eV for W₂C and C–Nb nearest across (its joined cell's furthest atom, of Au, moved 0.78 Å; less sure, for a rearranged bare slab)"], "bonding": "shortest distance across 2.10 Å (C–Nb, the film's atom first); contacts within 1.17 times their covalent radii and 0.7 Å of both atoms' shortest: C–Nb 7.9 per nm² at 2.10–2.17 Å, W–Nb 3.9 per nm² at 2.82–2.83 Å, W–Au 7.9 per nm² at 2.85–2.97 Å", "structure": {"cell_A": [[2.734, 4.65, 0.0], [-8.2, 4.65, 0.0], [0.0, 0.0, 35.84]], "symbols": "Au Au Nb Au Au Nb Au Au Nb Au Au Nb Au Au Nb Au Au Nb Au Au Nb Au Au Nb Au Au Nb Au Au Nb Au Au Nb Au Au Nb W W C C W W W W C C W W W W C C W W W W C C W W W W C C W W W W C C W W W W C C W W W W C C W W", "substrate_atoms": 36, "positions_from_the_learned_potential_A": [[-4.09, 4.65, 6.51], [-4.1, 6.98, 7.87], [-5.46, 4.66, 9.15], [-4.1, 6.98, 10.55], [-6.83, 4.65, 11.84], [-5.49, 6.86, 13.07], [-3.96, 4.96, 14.53], [-5.86, 6.4, 15.97], [-4.55, 8.54, 17.37], [-1.36, 4.65, 6.51], [-4.1, 2.33, 7.87], [-2.73, 4.66, 9.15], [-4.1, 2.33, 10.55], [-4.1, 4.65, 11.84], [-2.71, 7.09, 13.07], [-1.16, 5.35, 14.57], [-2.34, 7.52, 15.96], [-3.62, 5.37, 17.37], [-6.82, 4.65, 6.51], [-6.83, 6.98, 7.87], [-8.2, 4.66, 9.15], [1.37, 2.33, 10.55], [1.37, 4.65, 11.84], [-0.08, 2.1, 13.19], [-6.97, 4.33, 14.52], [-0.63, 1.19, 16.14], [0.62, 3.32, 17.38], [1.38, 4.65, 6.51], [-1.36, 2.33, 7.87], [0.0, 4.66, 9.15], [-1.37, 2.33, 10.55], [-1.37, 4.65, 11.84], [-2.66, 2.55, 13.17], [1.16, 3.95, 14.57], [-2.09, 3.41, 16.09], [-0.61, 5.95, 17.38], [-3.66, 5.47, 29.02], [-0.42, 6.12, 29.03], [-3.4, 3.47, 29.33], [-2.04, 5.8, 27.82], [-1.81, 3.64, 27.86], [-5.01, 3.3, 27.86], [-0.61, 6.01, 26.26], [-3.48, 5.58, 26.26], [-1.36, 2.31, 26.28], [0.01, 4.63, 24.82], [-4.86, 3.24, 24.84], [-1.96, 3.7, 24.84], [-3.58, 5.61, 23.29], [-0.52, 5.99, 23.29], [-3.41, 3.47, 23.32], [-2.05, 5.8, 21.84], [-1.88, 3.67, 21.88], [-4.93, 3.28, 21.86], [-0.57, 6.04, 20.34], [-3.51, 5.56, 20.31], [-1.36, 2.31, 20.35], [0.01, 4.64, 18.89], [-4.88, 3.18, 18.89], [-1.96, 3.74, 18.94], [0.44, 3.15, 29.02], [-4.52, 8.44, 29.03], [-7.5, 5.8, 29.33], [-6.14, 8.12, 27.82], [-5.91, 5.97, 27.86], [-0.91, 0.97, 27.86], [-4.71, 8.34, 26.26], [0.62, 3.25, 26.26], [-5.46, 4.63, 26.28], [-4.09, 6.96, 24.82], [-0.76, 0.92, 24.84], [-6.06, 6.03, 24.84], [0.53, 3.28, 23.29], [-4.61, 8.31, 23.29], [-7.5, 5.79, 23.32], [-6.13, 8.11, 21.85], [-5.98, 5.98, 21.86], [-0.83, 0.95, 21.88], [-4.66, 8.36, 20.31], [0.59, 3.23, 20.33], [-5.46, 4.64, 20.32], [-4.09, 6.96, 18.78], [-0.75, 0.88, 18.95], [-6.03, 6.08, 18.89]], "relaxed_positions_A": [[-4.09, 4.65, 6.51], [-4.1, 6.98, 7.87], [-5.46, 4.66, 9.15], [-4.1, 6.98, 10.55], [-6.83, 4.65, 11.84], [-5.47, 6.87, 13.11], [-3.96, 4.94, 14.53], [-5.86, 6.36, 16.0], [-4.57, 8.51, 17.4], [-1.36, 4.65, 6.51], [-4.1, 2.33, 7.87], [-2.73, 4.66, 9.15], [-4.1, 2.33, 10.55], [-4.1, 4.65, 11.84], [-2.73, 7.08, 13.11], [-1.19, 5.3, 14.57], [-2.32, 7.58, 16.0], [-3.61, 5.41, 17.39], [-6.82, 4.65, 6.51], [-6.83, 6.98, 7.87], [-8.2, 4.66, 9.15], [1.37, 2.33, 10.55], [1.37, 4.65, 11.84], [-0.1, 2.09, 13.26], [-6.96, 4.35, 14.53], [-0.61, 1.21, 16.17], [0.66, 3.33, 17.41], [1.38, 4.65, 6.51], [-1.36, 2.33, 7.87], [0.0, 4.66, 9.15], [-1.37, 2.33, 10.55], [-1.37, 4.65, 11.84], [-2.64, 2.56, 13.25], [1.19, 4.0, 14.57], [-2.1, 3.42, 16.15], [-0.65, 5.95, 17.41], [-3.66, 5.48, 29.1], [-0.42, 6.12, 29.1], [-3.41, 3.47, 29.41], [-2.04, 5.8, 27.9], [-1.81, 3.64, 27.94], [-5.01, 3.3, 27.94], [-0.61, 6.02, 26.33], [-3.48, 5.58, 26.33], [-1.36, 2.31, 26.36], [0.01, 4.64, 24.89], [-4.86, 3.24, 24.91], [-1.96, 3.7, 24.91], [-3.57, 5.62, 23.35], [-0.52, 5.98, 23.36], [-3.42, 3.48, 23.36], [-2.04, 5.8, 21.89], [-1.88, 3.67, 21.94], [-4.94, 3.28, 21.92], [-0.57, 6.04, 20.38], [-3.52, 5.58, 20.36], [-1.36, 2.31, 20.37], [0.01, 4.64, 18.91], [-4.87, 3.16, 18.94], [-1.98, 3.74, 18.99], [0.44, 3.15, 29.1], [-4.52, 8.45, 29.1], [-7.51, 5.8, 29.41], [-6.14, 8.12, 27.9], [-5.91, 5.97, 27.94], [-0.91, 0.98, 27.94], [-4.71, 8.34, 26.33], [0.62, 3.25, 26.33], [-5.46, 4.63, 26.36], [-4.09, 6.96, 24.89], [-0.76, 0.92, 24.91], [-6.06, 6.03, 24.91], [0.53, 3.29, 23.36], [-4.61, 8.3, 23.35], [-7.5, 5.8, 23.36], [-6.14, 8.12, 21.89], [-5.97, 5.99, 21.92], [-0.84, 0.95, 21.94], [-4.66, 8.34, 20.37], [0.59, 3.24, 20.38], [-5.46, 4.64, 20.34], [-4.09, 6.96, 18.82], [-0.74, 0.88, 19.0], [-6.05, 6.11, 18.94]], "largest_force_eV_per_A": 0.036}, "notes_on_the_results": {"warnings": ["The joined cell has rearranged, moving an atom of Nb in NbAu₂ by 2.5 Å, and another search could end elsewhere.", "Alone, the slab of NbAu₂ has rearranged, moving an atom of Au by 3.0 Å. Its bare levels are that slab's, and the work is measured against it."]}, "run_times": ["structure search with the learned potential PET-MAD and D3 (84 atoms): 181 s on 16 vCPUs (AMD EPYC).", "r²SCAN+rVV10 relaxation of a slab in our DFT code, 5 runs (36 to 84 atoms): 48 to 227 s each on 16 vCPUs (AMD EPYC).", "r²SCAN+rVV10 single point of a slab in our DFT code, 5 runs (36 to 84 atoms): 37 to 134 s each on 16 vCPUs (AMD EPYC)."]}